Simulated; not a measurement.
{"what": "Modifying a surface, as before an etch: H replaced by Br, on Ge(100)-(2×1), with one H on each dimer atom", "coverage": "1 exchange in the cell, which is 0.8 per nm², or 1/8 for each (1×1) cell of the unreconstructed face", "series": "The coverage changes, through 1, 2, 4, 6 and 8 in the cell.", "method": "Plane-wave PAW DFT in our DFT code, with a smooth cutoff centred on 570 eV, a Γ-centred 3×3 mesh, a dipole correction, and Gaussian smearing of 0.02 eV, extrapolated to zero. Slabs and gases were relaxed in r²SCAN+rVV10. RPBE, rev-vdW-DF2 and HSE06 are single points on the r²SCAN+rVV10 structures and lattice, and of those only rev-vdW-DF2 has dispersion. The cell keeps the untreated lattice, so a modified layer can be strained. Energies have no zero-point, thermal or spin–orbit terms, and none is a barrier. Each slab's energy had a search for lower electronic states, spin-polarised ones included (a lighter one in HSE06). Each gas is the lowest of a few shapes, in each functional's own lowest spin, which needn't be the measured ground state.", "starting_surface": "Ge₅₆H₂₄, over 128.0 Å². The slab was cut from the bulk crystal, with 7 atomic layers and an H-capped back. The lowest 2 layers and their H are held.", "search": "Basin hopping with short anneals, on the learned potentials PET-MAD-XS and PET-MAD-S (1.6), which have no spin, tried 5,911 structures, with the added atoms on the surface, in its bonds and beneath it. The lowest structures on like materials and with other added elements were also tried here, first on a learned potential. The surface's own atoms could move, but none was added or lost beyond the exchange, which fixes only the net composition. A structure didn't count if a molecule had come off (but for a hydride that hydrogen bonds hold), if two like added atoms had bonded, if one lay among the held atoms, or if it stood over 6 Å above the starting top. DFT calculated 2 of them and relaxed 2, with PET-MAD-S choosing the optimiser's steps. The lowest in this cell needn't be the real surface's form, nor one that it can reach.", "known_errors": "This kind's check against measurements passed for structures, and missed for energies and levels. In r²SCAN+rVV10, 25 bond lengths of adatoms on metals, Si and Ge were off by a mean 1.3% (0.03 Å), and the commonest site was right in all 30 layers, though for I on Ni(100) the lowest structure was a rebuilt one, and not the measured overlayer. It overbound H, O, Cl and I on metals by a mean 12% of the bond to the free atom (0.41 eV in 14 cases, against a mark of 8%), and by 28% in the four with a halogen. On those 14, rev-vdW-DF2 erred by 12% and RPBE by 5%. They take the lowest calculated coverage, which can be below the measured one. In r²SCAN+rVV10, eight changes of a work function, ionisation energy or electron affinity were off by a mean 38% (0.51 eV, against a mark of 25%), and 11 of 12 measured signs were right. The largest error was 87% (2.6 eV), for O on diamond, where the search found a rebuilt layer that the real surface needn't have. No binding energy was checked on a semiconductor. Against nine measured enthalpies of reactions among main-group gases, the bare electronic energies were off by a mean 2% (0.16 eV) in r²SCAN+rVV10, 8% in RPBE, 5% in rev-vdW-DF2 and 2% in HSE06. Against four of tungsten's fluorides, which also lack spin–orbit coupling, r²SCAN+rVV10 overbound by a mean 7% (0.9 eV). Removal energies haven't been checked against measurements, and aren't etch rates. They can jump by several eV between coverages, with how well the hole heals. Of about 1,600 whose remaining atoms another calculation also reached, a fifth were over 10% lower with the rest in its lowest known form. RPBE's removal energies can be far below the others'. In one test each on Si, TiN and HfO₂, relaxing the slabs in RPBE at its own volume raised them by 1, 5 and 19% (up to 0.65 eV), which closed under a fifth of that difference. A second search, twice as hard and from another seed, ended over 0.05 eV a cell above or below the first in 3 of 78 plain overlayers, and in 33 of 76 rebuilt layers. Those 33 differed by a median 3% of the mean reaction energy (0.04 eV), and four by over 10%. On the same structures and one k-point, VASP differed from our DFT code by a mean 0.7% in both 173 reaction energies (0.01 eV) and 100 removal energies (0.03 eV).", "lowest_structure_in_r²SCAN+rVV10": "The added atoms lie on the surface, and break none of its back bonds.", "reaction_energies_eV (negative is downhill)": [{"reaction": "H(surface) + HBr(g) → Br(surface) + H₂(g)", "mean_from_the_starting_surface": {"r²SCAN+rVV10": -0.89, "RPBE": -0.73, "rev-vdW-DF2": -0.92, "HSE06": -0.7}, "methods_on_its_sign": "they agree"}, {"reaction": "H(surface) + 1/2 Br₂(g) → Br(surface) + 1/2 H₂(g)", "mean_from_the_starting_surface": {"r²SCAN+rVV10": -1.42, "RPBE": -1.21, "rev-vdW-DF2": -1.37, "HSE06": -1.25}, "methods_on_its_sign": "they agree"}], "taking_off_an_atom": {"about": "The energy to take one atom of the surface into the gas, alone or with ligands from within 5 Å. PET-MAD-S ranked up to 12 unlike atoms that have enough within that reach, mostly with only their own and the nearest others, and DFT relaxed what the easiest of those left behind. That had no further search, so each value is an upper bound on its reaction's energy in this cell. A lone atom was taken from a modified site. Bonds and moves are net changes, since a like atom can drop into the hole. Only these products were tried.", "from_this_surface": [{"leaves_as": "GeBr(g)", "its_unpaired_electrons_in_r²SCAN+rVV10": 1, "energy_eV": {"r²SCAN+rVV10": 4.96, "RPBE": 3.57, "rev-vdW-DF2": 4.23, "HSE06": 4.71}, "methods_on_the_sign": "they agree", "bonds_cut": {"Ge–Ge": 3, "Ge–H": 1, "Ge–Br": 1}, "net_bonds_gained_by_the_rest": {"Ge–H": 1}, "its_ligands": "It had none of its 1 ligand, and took 1 from other atoms.", "atoms_tried": 4, "largest_move_of_the_rest_Å": 2.56}], "from_the_starting_surface": [{"leaves_as": "GeH(g)", "its_unpaired_electrons_in_r²SCAN+rVV10": 1, "energy_eV": {"r²SCAN+rVV10": 5.78, "RPBE": 4.53, "rev-vdW-DF2": 5.07, "HSE06": 5.62}, "methods_on_the_sign": "they agree", "bonds_cut": {"Ge–Ge": 3}, "its_ligands": "It had 1 of its 1 ligand already.", "atoms_tried": 3, "largest_move_of_the_rest_Å": 1.47, "with_the_rest_in_its_lowest_known_form": {"about": "Another calculation reached a lower structure of the remaining atoms, by taking GeI off the surface with H replaced by I (1 in the cell). Getting there from this one may take several hops, which weren't calculated.", "energy_eV": {"r²SCAN+rVV10": 5.58, "RPBE": 4.3, "rev-vdW-DF2": 4.84, "HSE06": 5.41}}}]}, "the_modified_layer": {"about": "All in r²SCAN+rVV10, as means over each group. For the surface's own atoms, two numbers are the values before and after the modification. Bonds are judged by distance. A back bond joins two of the starting surface's atoms, other than H and terminal groups, and counts as broken once it's 25% longer or another atom has gone into it. ICOHP (more negative for a stronger covalent bond, and not a bond energy) and the bond order ICOBI come from our DFT code's own, still provisional projection, and compare only between bonds of the same elements. Bader's charges are left out where their basins are in doubt. Löwdin's depend on the projection, and show only trends.", "added_atoms": [{"atoms": "1 Br, bonded to 1 Ge", "height_over_those_Å": 2.19, "Bader_charge_e": -0.49, "Löwdin_charge_e": -0.23, "Br–Ge": {"length_Å": 2.348, "ICOHP_eV": -5.44, "ICOBI": 0.87}}], "lowest_and_highest_added_atom_over_the_starting_top_Å": [0.68, 0.68], "mean_distance_to_the_nearest_like_added_atom_Å": {"Br": 11.31}, "the_surface's_atoms": [{"atoms": "1 Ge, bonded to 1 Br of the added atoms", "rise_Å": -0.06, "Bader_charge_e": [0.31, 0.37], "change_of_Löwdin_charge_e": 0.14, "back_bonds_an_atom": {"before": 3.0, "kept": 3.0}, "kept_back_bonds": {"to": "Ge", "length_Å": [2.463, 2.468], "ICOHP_eV": [-5.08, -5.03], "ICOBI": [0.9, 0.862]}}], "broken_back_bonds_in_the_cell": 0}, "levels_eV": {"about": "The edges are the highest filled and lowest empty levels on the mesh, from the vacuum over the top face. The whole slab's are often states of its untreated back, so the upper half's take only levels with a third or more of their weight above about the starting slab's middle, and can jump by 1 eV or more as a level crosses that share. They are a thin slab's, which may be surface states, and aren't the bulk's ionisation energy or electron affinity.", "edges": {"r²SCAN+rVV10": {"before": {"whole_slab": [-4.92, -3.54], "upper_half": [-4.92, -3.54]}, "after": {"whole_slab": [-5.21, -3.83], "upper_half": [-5.21, -3.83]}}, "HSE06": {"before": {"whole_slab": [-5.09, -3.35], "upper_half": [-5.09, -3.35]}, "after": {"whole_slab": [-5.39, -3.64], "upper_half": [-5.39, -3.64]}}}, "rise_of_the_vacuum_level_over_the_held_atoms'_potential": {"r²SCAN+rVV10": 0.3, "RPBE": 0.28, "rev-vdW-DF2": 0.28, "HSE06": 0.31}}, "other_structures": {"others_that_r²SCAN+rVV10_relaxed_to_within_0.01_to_0.2_eV_a_cell": 0, "some_with_other_sites_or_bonds (which needn't be the next lowest)": [{"r²SCAN+rVV10_energy_above_this_one_eV_a_cell": 0.92, "added_atoms": "1 Br bonded to 1 Ge. Broken bonds of the surface's own: 1."}]}, "structure": {"about": "Relaxed in r²SCAN+rVV10, in Cartesian Å, and without its 52 deepest atoms.", "cell": [[11.313, 0.0, 0.0], [0.0, 11.313, 0.0], [0.0, 0.0, 30.0]], "added": ["Br 11.25 0.06 13.39"], "others": ["H 2.65 8.66 12.73", "H 5.51 0.15 12.72", "H 11.16 5.81 12.72", "H 8.33 2.98 12.72", "H 8.64 8.34 12.71", "H 2.97 2.68 12.71", "H 5.81 5.50 12.71", "Ge 9.02 7.95 11.28", "Ge 3.36 2.30 11.28", "Ge 5.13 0.53 11.28", "Ge 10.78 6.19 11.28", "Ge 7.96 3.36 11.28", "Ge 6.19 5.12 11.27", "Ge 2.31 9.00 11.27", "Ge 0.54 10.77 11.20", "Ge 6.99 1.50 10.01", "Ge 9.81 4.33 10.01", "Ge 4.17 9.98 10.01", "Ge 1.33 7.15 10.01", "Ge 4.33 4.16 10.01", "Ge 7.16 6.99 10.01", "Ge 9.96 9.80 9.99", "Ge 1.51 1.36 9.99", "Ge 2.83 5.65 8.72", "Ge 5.66 8.48 8.72", "Ge 8.48 0.00 8.71", "Ge 11.31 2.84 8.71"]}, "beyond_DFT": {"method": "The RPA is exact exchange and the random-phase approximation's correlation on PBEsol's orbitals, in our DFT code, as single points without spin on the r²SCAN+rVV10 structures, and rSE adds renormalised single excitations. The slabs have one shifted k-point, or 2×2 where that needed a large correction, and 10 Å or more of vacuum, and the response a cutoff of 200 eV, with our DFT code's own corrections for the mesh and that cutoff. A 2×2 mesh moved three such energies by at most 2%, and six with large corrections by 1 to 22% (about 0.02 eV at most). 400 eV moved three on Si(100) by about 1%. These values haven't been checked against measurements.", "k_mesh": "1×1", "reaction": "H(surface) + HBr(g) → Br(surface) + H₂(g)", "mean_from_the_starting_surface_eV": {"RPA": -0.88, "RPA+rSE": -0.95}}, "run_times": ["r²SCAN+rVV10 relaxation of the starting surface in our DFT code, with other functionals' single points (80 atoms): 1,788 s on 16 vCPUs (Intel Xeon).", "r²SCAN+rVV10 relaxations of a gas in our DFT code, with other functionals' single points, 5 runs (2 atoms): 29 to 864 s each on 8 vCPUs (AMD EPYC, Intel Xeon).", "relaxations with the treatment undone, on the learned potential PET-MAD-S (1.6): 46 s on 16 vCPUs (Intel Xeon).", "r²SCAN+rVV10 relaxations of the surfaces that products leave behind, in our DFT code, with other functionals' single points, 3 runs (78 atoms): 1,836 to 8,204 s each on 16 vCPUs (AMD EPYC, Intel Xeon).", "HSE06 single points in our DFT code, from r²SCAN+rVV10's states, 3 runs (78 to 80 atoms): 64 to 100 s each on one H100.", "a look for atoms to remove, on the learned potential PET-MAD-S (1.6): 40 s on 16 vCPUs (Intel Xeon).", "basin hopping on the learned potentials PET-MAD-XS and PET-MAD-S (1.6), 2 runs (80 atoms): 586 to 587 s each on 16 vCPUs (AMD EPYC, Intel Xeon).", "r²SCAN+rVV10 relaxations of a coverage's candidates in our DFT code, with other functionals' single points (80 atoms): 4,767 s on 16 vCPUs (Intel Xeon).", "relaxations with a learned potential, and not DFT, 3 runs (80 atoms): 1 s each on one shared H100.", "the RPA on PBEsol's orbitals, in our DFT code, 3 runs (2 to 80 atoms): 11 to 52 s each on one H100.", "the RPA on PBEsol's orbitals, in our DFT code (2 atoms): 13 s on one H200."]}